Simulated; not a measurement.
{"formula": "Ce5AgSn3", "space_group": "P6_3/mcm", "property": "a calculation that gave no result", "of": {"calculation": "a slab", "settings": {"faces": 3, "most_electrons": 2100, "hybrid_electrons": 1200, "states": true, "thickness": 12, "hybrid": false}, "face": "(1 0 -1 1)", "cut": "3 of 3"}, "method": {"name": "a slab, for the crystal as relaxed in r²SCAN", "program": "dft"}, "notes": ["The remaining notes are on the crystal's structure and ground state.", "r²SCAN leaves the 4f electron of trivalent Ce at the Fermi level, which can make an insulator a metal. A partly filled 4f shell has several states in r²SCAN, and a calculation can end in one that is up to 0.1 eV per atom above the lowest.", "r²SCAN can give a metal moments that are too large, or that the real one lacks, and can choose the wrong order."], "caution": "Some of these results are doubtful; see the notes after them.", "structure": {"cell": {"a": 9.652, "c": 6.619}, "sites": [["Ce", "4d", "1/3", "2/3", 0], ["Ce", "6g", 0.2831, 0, 0.25], ["Ag", "2b", 0, 0, 0], ["Sn", "6g", 0.6283, 0, 0.25]], "relaxed_in": "r²SCAN", "starting_structure": "a calculated one from the Materials Project"}, "ground_state": {"method": "r²SCAN", "program": "dft", "energy_above_hull_meV_per_atom": 14, "magnetic_order": "ferromagnetic"}, "notes_on_the_results": {"notes": ["Those differ slightly, which adds to the error of any difference between the runs, and can by itself fail a check.", "The slab of (1 0 -1 1) gave no values. A run needed more time or memory than it was given."]}, "run_times": {"this_calculation": ["The learned potential PET-OMat, first guess at the structure, which DFT may not use (18 atoms): 8 s on 4 vCPUs (AMD EPYC).", "The learned potential PET-OMat, screening and relaxations of candidate slabs, 4 runs (at most 96 atoms): from 2.0 min (1 face) to 5.8 min (11 faces) on 16 vCPUs, summing to 13 min.", "r²SCAN relaxation in a fixed cell, 2 runs (36 atoms, 16 k-points, spin-polarised, cell with vacuum): 47 min (14 steps) and 82 min (50 steps) on 16 vCPUs.", "r²SCAN relaxation in a fixed cell (72 atoms, 12 k-points, spin-polarised, cell with vacuum, 16 steps): 50 min on 32 vCPUs (Intel Xeon).", "r²SCAN single point, 3 runs (spin-polarised): from 7.9 min (18 atoms, 390 k-points) to 32 min (36 atoms, 30 k-points, cell with vacuum) on 16 vCPUs, summing to 69 min.", "r²SCAN single point (72 atoms, 24 k-points, spin-polarised, cell with vacuum): 67 min on 32 vCPUs (Intel Xeon).", "r²SCAN relaxation in a fixed cell, unfinished (72 atoms, 12 k-points, spin-polarised, cell with vacuum): 5.2 h on 32 vCPUs (AMD EPYC).", "r²SCAN relaxation in a fixed cell, with its SCF unconverged, 2 runs (72 atoms, 8 k-points, spin-polarised, cell with vacuum): 2.3 to 4.9 h each on 32 vCPUs.", "r²SCAN relaxation in a fixed cell, with its SCF unconverged, 4 runs (36 atoms, spin-polarised, cell with vacuum): from 27 min (16 k-points) to 82 min (24 k-points, 2 steps) on 16 vCPUs, summing to 3.9 h.", "r²SCAN relaxation in a fixed cell, out of memory, 2 runs (spin-polarised, cell with vacuum): 2 s (36 atoms, 24 k-points) and 7 s (72 atoms, 8 k-points) on 32 vCPUs.", "r²SCAN relaxation in a fixed cell, 2 runs (36 atoms, spin-polarised, cell with vacuum): 3.7 h (24 k-points, 7 steps) and 3.9 h (16 k-points, 13 steps) on 32 vCPUs (Intel Xeon).", "r²SCAN single point, with its SCF unconverged, 2 runs (36 atoms, spin-polarised, cell with vacuum): 40 min (36 k-points) and 1.9 h (54 k-points) on 16 vCPUs.", "r²SCAN single point, 3 runs (36 atoms, spin-polarised): from 67 min (240 k-points) to 2.9 h (36 k-points, cell with vacuum) on 32 vCPUs (Intel Xeon), summing to 6.8 h.", "r²SCAN single point, 2 runs (18 atoms, spin-polarised): 11 min (360 k-points) and 41 min (432 k-points) on 16 vCPUs (Intel Xeon).", "Together these used 1092 vCPU-hours."]}}